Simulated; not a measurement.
{"formula": "CsDyCdTe3", "space_group": "Cmcm", "property": "band gap", "method": {"name": "HSE06, without phonons or spin–orbit coupling, but for the values that name the coupling", "program": "our DFT code", "known_error": "In our tests on six semiconductors with 4f electrons in the core, HSE06's gap was narrower than the measured one, mostly an edge of absorption, by 0.35 eV on average and by up to 0.6."}, "notes": ["Real 4f levels can lie within the gap, and absorb light below it.", "Coordinates of k are in the reciprocal axes of the conventional cell.", "The remaining notes are on the crystal's structure and ground state.", "Dy is calculated as trivalent, with its 4f electrons held in the core, so their moment and levels are left out. Its PAW file is pslibrary's, regenerated with an added f projector that was set by agreement with VASP.", "The ground state's values with spin–orbit coupling are our DFT code's without it, plus the changes that VASP finds in r²SCAN, since our DFT code can't add it with our PAW files that hold 4f electrons in the core."], "caution": "The crystal's structure or ground state is in some doubt; see the notes after the results.", "values": {"band_gap_eV": 2.19, "gap_type": "indirect", "valence_top_at": "Γ", "conduction_bottom_at": "zone-boundary point k = (0, 1, 0)", "least_direct_gap_eV": 2.26, "least_direct_gap_at": "Γ", "band_gap_with_spin_orbit_eV": 1.94, "least_direct_gap_with_spin_orbit_eV": 2.01}, "structure": {"cell": {"a": 4.488, "b": 16.724, "c": 11.759}, "sites": [["Cs", "4c", 0, 0.2514, 0.25], ["Dy", "4a", 0, 0, 0], ["Cd", "4c", 0, 0.5412, 0.25], ["Te", "4c", 0, 0.9358, 0.25], ["Te", "8f", 0, 0.3753, 0.545]], "relaxed_in": "r²SCAN+rVV10", "starting_structure": "a calculated one from the Materials Project"}, "ground_state": {"method": "r²SCAN+rVV10", "program": "our DFT code", "energy_above_hull_meV_per_atom": 0, "band_gap_eV": 1.82, "band_gap_with_spin_orbit_eV": 1.57, "magnetic_order_without_4f_moments": "none"}, "notes_on_the_results": {"notes": ["The gap with spin–orbit coupling is HSE06's, less the 0.25 eV that the coupling takes from the gap in VASP's r²SCAN on this structure. That is only an estimate, and may be too wide, since VASP's band edges weren't searched for. The least direct gap with it is estimated in the same way. The coupling can't be added in our DFT code, since our PAW files with 4f electrons in the core are only scalar-relativistic.", "The remaining notes are on the crystal's structure and ground state.", "The ground state's band edges weren't searched for again with spin–orbit coupling, so its gap with that may be too wide."]}, "run_times": {"this_property": ["Our DFT code, HSE06 single point with band energies (12 atoms, 24 k-points, bands at 3 k-points): 3.8 min on 16 vCPUs (AMD EPYC)."]}}